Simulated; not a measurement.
{"series": "Exchange of hydroxide, oxide or water for C₃H₆O₃, to give W(VI) with 1 × L-lactate, at a net charge of q", "what_changes": "the net charge q, by protons", "about": "These values are gathered from the members' own records, and the series may have further members that aren't given here. A pair of members is compared in the methods that have both. The methods disagree on it if two put it in opposite orders, each by more than any stated margin, and it's otherwise too close to tell if one is within that margin. Signs are counted likewise. A percentage is null where the mean size is within the margin. Agreement between methods doesn't show that they're right.", "quantities": [{"quantity": "log₁₀ K of exchange, with 12 outer waters", "methods_and_checks": ["Single points in def2-TZVPD and SMD water, with any CCSD(T) in a local approximation (DLPNO) and near its basis limit, on B3LYP-D4's structures and vibrations of the lowest forms that a learned potential proposed, at 25 °C. Any CCSD(T) has ωB97M-V's outer waters. All methods share their arrangements, which scatter by about 6 kJ/mol a solute, so small differences between members may be chance. We found too few measured constants of this sort to check it. As a rough guide, this is the check of our binding constants. Against 553 binding constants that were measured, or follow from measured constants, ωB97M-V's values with 12 outer waters were 2.5 powers of ten off on average (50% of their mean size), with a mean error of +1.8.", "The local approximation can err more for a metal's oxo ions than for other species. On seven such reactions it was within 0.04 eV of canonical CCSD(T) for four, and off by 1.0, 2.2 and 2.3 powers of ten for the rest, the last being for HMnO₄'s pKa with no outer waters, which it puts at −2.0 against the canonical −4.3 (about 50% off)."], "members": [{"member": "q = 0", "note": "[WO₂(OH)₂(H₂O)₂] + C₃H₆O₃ ⇌ [WO(C₃H₄O₃)(OH)₂(H₂O)] + 2 H₂O.", "ωB97M-V": 2.5, "PBE0-D3(BJ)": 4.5, "r²SCAN-D4": 2.8}, {"member": "q = −1", "note": "[WO₃(OH)]⁻ + C₃H₆O₃ ⇌ [WO₂(C₃H₄O₃)(OH)(H₂O)]⁻.", "ωB97M-V": 10.2, "PBE0-D3(BJ)": 6.5, "r²SCAN-D4": 8.5, "CCSD(T)": 9.0}, {"member": "q = −2", "note": "[WO₄]²⁻ + C₃H₆O₃ ⇌ [WO₃(C₃H₄O₃)]²⁻ + H₂O.", "ωB97M-V": 5.2, "PBE0-D3(BJ)": 3.7, "r²SCAN-D4": 3.7, "CCSD(T)": 5.6}]}, {"quantity": "log₁₀ K of exchange, with no outer waters", "methods_and_checks": ["Single points in def2-TZVPD and SMD water, with any CCSD(T) in a local approximation (DLPNO) and near its basis limit, on B3LYP-D4's structures and vibrations of the lowest forms that a learned potential proposed, at 25 °C. Each species' form was chosen by ωB97M-V, allowing for outer waters, and so needn't be its lowest without them, or in another method. We found too few measured constants of this sort to check it. As a rough guide, this is the check of our binding constants. Against 553 binding constants that were measured, or follow from measured constants, ωB97M-V's values with no outer waters were 9.3 powers of ten off on average (185% of their mean size), with a mean error of +9.3.", "The local approximation can err more for a metal's oxo ions than for other species. On seven such reactions it was within 0.04 eV of canonical CCSD(T) for four, and off by 1.0, 2.2 and 2.3 powers of ten for the rest, the last being for HMnO₄'s pKa with no outer waters, which it puts at −2.0 against the canonical −4.3 (about 50% off)."], "members": [{"member": "q = 0", "note": "[WO₂(OH)₂(H₂O)₂] + C₃H₆O₃ ⇌ [WO(C₃H₄O₃)(OH)₂(H₂O)] + 2 H₂O.", "ωB97M-V": 4.4, "PBE0-D3(BJ)": 5.2, "r²SCAN-D4": 5.2, "LC-ωPBE-D3(BJ)": 5.5}, {"member": "q = −1", "note": "[WO₃(OH)]⁻ + C₃H₆O₃ ⇌ [WO₂(C₃H₄O₃)(OH)(H₂O)]⁻.", "ωB97M-V": 5.8, "PBE0-D3(BJ)": 4.5, "r²SCAN-D4": 6.4, "LC-ωPBE-D3(BJ)": 5.9, "CCSD(T)": 4.6}, {"member": "q = −2", "note": "[WO₄]²⁻ + C₃H₆O₃ ⇌ [WO₃(C₃H₄O₃)]²⁻ + H₂O.", "ωB97M-V": 7.3, "PBE0-D3(BJ)": 6.8, "r²SCAN-D4": 7.6, "LC-ωPBE-D3(BJ)": 7.6, "CCSD(T)": 7.6}]}, {"quantity": "the product's shortest bond from the centre to that ligand, in Å", "methods_and_checks": ["B3LYP-D4 in C-PCM water, with no outer waters. Each species' form was chosen by ωB97M-V, allowing for outer waters, and so needn't be its lowest without them, or in another method."], "members": [{"member": "q = 0", "note": "In [WO(C₃H₄O₃)(OH)₂(H₂O)].", "B3LYP-D4": 1.914}, {"member": "q = −1", "note": "In [WO₂(C₃H₄O₃)(OH)(H₂O)]⁻.", "B3LYP-D4": 1.95}, {"member": "q = −2", "note": "In [WO₃(C₃H₄O₃)]²⁻.", "B3LYP-D4": 1.977}]}]}